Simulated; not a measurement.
{"formula": "Ba8Pt2AuIn", "space_group": "P2/m", "property": "Bader charges", "method": {"name": "r²SCAN, with Bader's analysis of the density", "program": "our DFT code", "known_error": "In our tests on over 100 crystals, our DFT code's and VASP's mean charges of an element differed by 0.01 e in the median, and by about 0.3 e at most, in perchlorates, where our DFT code's match a calculation with all the electrons."}, "notes": ["Sites are numbered by element in the order of the structure's list, and are given only where an element's atoms differ by 0.05 e or more.", "A Bader charge is not an oxidation state: in a salt it's usually smaller, and in an alloy it also counts how the atoms share the space.", "Our own script averages the atoms' charges, and gives any maximum of the density on a bond between two like atoms of a non-metal or metalloid to those atoms.", "Electrons between the atoms, as in an electride, count as an atom's unless the density has a maximum there.", "The values leave out spin–orbit coupling."], "values": {"mean_charges_e": {"Ba": 0.96, "Pt": -1.94, "Au": -1.71, "In": -2.07}, "charges_of_unlike_sites_e": {"Ba1": 0.82, "Ba2": 1.06, "Ba3": 0.98}, "mean_basin_volumes_Å3": {"Ba": 43.7, "Pt": 50.9, "Au": 54.0, "In": 78.7}}, "structure": {"cell": {"a": 7.675, "b": 9.67, "c": 7.868, "beta": 90.65}, "sites": [["Ba", "2m", 0.2127, 0, 0.8249], ["Ba", "2n", 0.2073, 0.5, 0.837], ["Ba", "4o", 0.2665, 0.2348, 0.3056], ["Pt", "2i", 0, 0.2468, 0], ["Au", "1g", 0.5, 0, 0.5], ["In", "1h", 0.5, 0.5, 0.5]], "relaxed_in": "r²SCAN", "starting_structure": "a calculated one from the Alexandria database"}, "ground_state": {"method": "r²SCAN", "program": "our DFT code", "energy_above_hull_meV_per_atom": 62, "magnetic_order": "none"}, "run_times": {"this_property": ["Our DFT code, r²SCAN single point with Bader charges (12 atoms, 150 k-points): 40 s on 16 vCPUs (Intel Xeon)."]}}